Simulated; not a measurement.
{"formula": "HgGaSeBr", "space_group": "P3m1", "property": "refractive index and optical absorption", "method": {"name": "r²SCAN+rVV10 by independent particles, moved to HSE06's gap, without excitons, local fields, phonons or spin–orbit coupling", "program": "dft", "known_error": "In our tests on 54 crystals with direct gaps over 1.2 eV, it missed the refractive index measured below the gap by 3% on average, while Abbe numbers were about a quarter too high, and absorption near the edge was often only half the measured."}, "notes": ["Local fields would lower the index and the absorption most for light polarised perpendicular to its layers. In our tests on four layered semiconductors, that index less the one within the layers was 0.2 to 0.6 too high, so a large birefringence may be half the real one, and a small one many times too small or of the wrong sign.", "The onsets share the error of HSE06's gap. In our tests on 150 semiconductors to which it gave 1 to 4 eV, HSE06 missed the measured gap by 0.3 eV on average, and was up to about 1 eV too narrow in ionic ones.", "The remaining notes are on the crystal's structure and ground state.", "The gap in r²SCAN+rVV10 is typically 20 to 30% too narrow, by our tests."], "caution": "The crystal's structure or ground state is in some doubt; see the notes after the results.", "values": {"refractive_index_at_long_wavelengths": 2.5, "electronic_permittivity": 6.26, "refractive_index_at_589_nm": 2.82, "refractive_index_at_589_nm_by_polarisation": {"across c": 2.82, "along c": 2.81}, "birefringence_at_long_wavelengths": 0.013, "birefringence_at_589_nm": 0.01, "abbe_number": null, "onset_of_direct_absorption_at_1_per_μm_eV": 2.38, "onset_above_band_gap_eV": 0.84, "onset_of_direct_absorption_at_10_per_μm_eV": 2.78, "direct_absorption_at_589_nm_per_μm": 0, "efficiency_of_an_ideal_solar_cell_0.5_μm_thick_by_direct_absorption_percent": 8.5}, "structure": {"cell": {"a": 3.778, "c": 9.298}, "sites": [["Hg", "1a", 0, 0, 0], ["Ga", "1b", "1/3", "2/3", 0.4458], ["Se", "1c", "2/3", "1/3", 0.3266], ["Br", "1b", "1/3", "2/3", 0.6902]], "relaxed_in": "r²SCAN+rVV10", "starting_structure": "a calculated one from the Alexandria database"}, "ground_state": {"method": "r²SCAN+rVV10", "program": "dft", "energy_above_hull_meV_per_atom": 69, "magnetic_order": "none"}, "notes_on_the_results": {"notes": ["Every transition is moved up by 0.29 eV, which makes the least direct gap 2.38 eV, as in HSE06. The band gap in HSE06 is 1.55 eV, and without phonons nothing is absorbed between the two.", "The transition across r²SCAN+rVV10's least direct gap, at M, is allowed: its Kane energy 2|p|²/m is 2.41 eV, as a mean over polarisations (1.7 across c and 3.8 along c).", "The polarisations' onsets lie close together: their spread, from where one reaches 1 per μm to where all do, is 0.01 eV.", "Up to 9 eV, the mean ε₂, smoothed by 0.1 eV, has peaks of 5.6 at 3.0 eV, 6.0 at 4.1 eV, 8.5 at 5.6 eV and 8.7 at 6.5 eV.", "The mean index rises by 0.4101 from 656 to 486 nm, for an Abbe number of 4.4, which doesn't count, since the crystal absorbs at or near those wavelengths.", "Sunlight (AM1.5G) offers 27.4 mA/cm² above the band gap of 1.55 eV, of which a film 500 nm thick on a mirror, with no reflection at its front, absorbs 7.6 by direct transitions. With only the radiative loss of a perfect absorber with that gap, a film's efficiency would be 8.5%. With so indirect a gap a real film also absorbs with a phonon's help, as silicon does, and could be far more efficient.", "The remaining notes are on the crystal's structure and ground state.", "The crystal's relaxation moved far from the starting structure.", "The crystal's relaxation began in space group Cm with 4 atoms in the primitive cell, and ended within 0.03 Å of the higher symmetry of space group P3m1."]}, "run_times": {"this_property": ["HSE06 single point with band energies (4 atoms, 144 k-points, bands at 5 k-points): 29 s on 16 vCPUs (Intel Xeon).", "r²SCAN+rVV10 single point with independent-particle optics (4 atoms, 144 k-points, 50 bands, k·p interpolation between the k-points): 18 s on 4 vCPUs (AMD EPYC).", "r²SCAN+rVV10 single point with independent-particle optics (4 atoms, 144 k-points, 1 k-point for the optics, 9 empty bands): 11 s on 4 vCPUs (AMD EPYC).", "Together these used 9.7 vCPU-minutes."]}}